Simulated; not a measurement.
{"formula": "La12AgIn3", "space_group": "P4/mmm", "property": "electric field gradients and quadrupole couplings", "method": {"name": "r²SCAN", "program": "dft", "known_error": "In our tests on 74 crystals, none a known magnet or with a U, 83 quadrupole couplings lay typically 10% from the measured ones, but small ones can be far off, and in four salts with nearly degenerate d orbitals Fe's Mössbauer splittings were mostly 1.6 to 3 times too large."}, "notes": ["The gradients are for atoms at rest. Vzz is the tensor's principal value of largest size. A coupling is the size of eQVzz/h, for the isotope's tabulated quadrupole moment Q (Stone, IAEA, INDC(NDS)-0833, 2021). A site's number counts its element's sites in the structure's order.", "Spin–orbit coupling is left out, which can move the gradients at and beside In. In our tests it moved some heavy elements' by next to nothing, and Bi's in Bi₂Se₃ by over half.", "The gradients are those of the magnetic state, whose order, uneven filling of the orbitals or slight distortion can give a site a gradient or an asymmetry that the structure's symmetry forbids. Where it makes a site's atoms differ, the largest is given. An NQR line leaves out the hyperfine field of that order, which would split it."], "caution": "Some of these results are doubtful; see the notes after them.", "structure": {"cell": {"a": 5.086, "c": 20.014}, "sites": [["La", "1a", 0, 0, 0], ["La", "1b", 0, 0, 0.5], ["La", "2g", 0, 0, 0.2441], ["La", "4i", 0, 0.5, 0.1212], ["La", "4i", 0, 0.5, 0.3733], ["Ag", "1c", 0.5, 0.5, 0], ["In", "1d", 0.5, 0.5, 0.5], ["In", "2h", 0.5, 0.5, 0.246]], "relaxed_in": "r²SCAN", "starting_structure": "a calculated one from the Alexandria database"}, "values": {"sites": {"La1": {"Vzz_1e21_V_per_m2": 8.4, "asymmetry": 0.0, "isotope": "139La", "quadrupole_coupling_size_MHz": 41.8, "highest_NQR_line_MHz": 8.97}, "La2": {"Vzz_1e21_V_per_m2": 15.1, "asymmetry": 0.0, "isotope": "139La", "quadrupole_coupling_size_MHz": 75.3, "highest_NQR_line_MHz": 16.1}, "La3": {"Vzz_1e21_V_per_m2": 14.3, "asymmetry": 0.0, "isotope": "139La", "quadrupole_coupling_size_MHz": 71.3, "highest_NQR_line_MHz": 15.3}, "La4": {"Vzz_1e21_V_per_m2": 14.3, "asymmetry": 0.16, "isotope": "139La", "quadrupole_coupling_size_MHz": 71.2, "highest_NQR_line_MHz": 15.2}, "La5": {"Vzz_1e21_V_per_m2": 15.3, "asymmetry": 0.07, "isotope": "139La", "quadrupole_coupling_size_MHz": 76.0, "highest_NQR_line_MHz": 16.3}, "Ag": {"Vzz_1e21_V_per_m2": 2.33, "asymmetry": 0.0}, "In1": {"Vzz_1e21_V_per_m2": -0.22, "asymmetry": 0.0, "Vzz_axis": "along c", "isotope": "115In", "quadrupole_coupling_size_MHz": 4.18, "highest_NQR_line_MHz": 0.697}, "In2": {"Vzz_1e21_V_per_m2": -0.9, "asymmetry": 0.0, "Vzz_axis": "along c", "isotope": "115In", "quadrupole_coupling_size_MHz": 16.7, "highest_NQR_line_MHz": 2.79}}}, "ground_state": {"method": "r²SCAN", "program": "dft", "energy_above_hull_meV_per_atom": 38, "magnetic_order": "ferrimagnetic", "kind_of_order_is_decided_in_this_method": false}, "notes_on_the_results": {"notes": ["At In1, a coarser mesh of k-points changes the gradient by 19%.", "By Löwdin's projections, In1's p orbital along the axis of Vzz holds 0.80 electrons, and the two across it 0.80 each on average; In2's p orbital along the axis of Vzz holds 0.80 electrons, and the two across it 0.78 each on average. These counts move charge from anions to cations, so they compare only between sites with like neighbours, and to about 0.03 electron. In our tests an imbalance of under 0.2 electron followed the gradient poorly.", "At La1, La2, La3, La4, La5 and Ag, a coarser mesh of k-points may change the gradient by up to a quarter, or by 0.04 × 10²¹ V/m² where it is small.", "The remaining notes are on the crystal's structure and ground state.", "The magnetic order is undecided, since the lowest states are too close to rank with confidence. DFT often gives a metal weak moments that the real one lacks, so this one's may not be real."]}, "run_times": {"this_property": ["r²SCAN single point with electric field gradients, 2 runs (16 atoms, spin-polarised): 90 s (392 k-points) and 1.8 min (196 k-points) on 16 vCPUs.", "r²SCAN single point (16 atoms, 484 k-points, spin-polarised): 4.6 min on 16 vCPUs (Intel Xeon).", "Together these used 2.1 vCPU-hours."]}}